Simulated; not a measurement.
{"formula": "Cu2HgSiTeS3", "space_group": "Cm", "property": "point defect", "of": {"defect": "F on Te's site"}, "method": {"name": "HSE06 supercell at one k-point, with the atoms held where r²SCAN left them after a search in PBEsol, and corrected for its size", "program": "VASP 6.6.1, with our DFT code for the band gap and the permittivities, our DFT code for the step to the valence-band top, and pydefect 0.10.1 for the correction", "known_error": "Twenty donors' levels were 0.13 eV from measured ones on average, but the eight deeper than 0.1 eV were 0.3 off and the worst 1.2. Any check of this hybrid's levels against measurement, here or in the notes, used r²SCAN's step from the supercell's highest filled level to the valence-band top. None was repeated with the hybrid's own step, which is used here. That step is calculated in our DFT code, and is taken to be the same in VASP."}, "notes": ["Charges from +1 to −1 were calculated, in a supercell of 48 atoms whose images lie 10.3 Å apart. There, at one mean-value k-point, away from Γ, VASP relaxed twelve defect structures with PBEsol, and then, with r²SCAN, the best at each charge that the defect held. A relaxation stops, often at its first step in the second functional, once it is predicted to gain under 4 meV more in the first or 8 meV in the second, and that gain is counted. One that runs out of steps may have up to 50 meV left. The size correction (after Kumagai and Oba) uses a static permittivity of 12 to 21 by axis.", "Only the nearest neighbours are listed, so longer bonds may be left out.", "The remaining notes are on the crystal's structure and ground state.", "r²SCAN puts Cu's and Ag's filled d levels too high, so such a compound's gap is typically 0.6 to 1.1 eV too narrow, and can close."], "caution": "Some of these results are doubtful; see the notes after them.", "values": {"host_band_gap_eV": 1.21, "stable_charges": [1, -1], "transition_levels": [{"charges": "+1/-1", "above_valence_band_eV": 0.84, "below_conduction_band_eV": 0.37}]}, "structure": {"cell": {"a": 8.026, "b": 7.975, "c": 6.559, "beta": 125.86}, "sites": [["Cu", "4b", 0, 0.2242, 0], ["Hg", "2a", 0.4974, 0, 0.4831], ["Si", "2a", 0.9566, 0, 0.454], ["Te", "2a", 0.341, 0, 0.7563], ["S", "2a", 0.8876, 0, 0.7272], ["S", "4b", 0.348, 0.2834, 0.2122]], "relaxed_in": "r²SCAN", "starting_structure": "a calculated one from the Open Quantum Materials Database"}, "ground_state": {"method": "r²SCAN", "program": "our DFT code", "energy_above_hull_meV_per_atom": 91, "magnetic_order": "none"}, "notes_on_the_results": {"notes": ["VASP then ran HSE06 on three of the defect's structures and on the perfect cell, with the atoms held. Those are the states that were stable in r²SCAN or might become so, and the hybrid hasn't tested any other charge. The valence-band top is the perfect cell's highest level, moved by HSE06's own step from its k-point to the true top, and the gap of 1.2 eV is HSE06's by our DFT code. These values leave out spin–orbit coupling, which hardly changes the ground state's gap. The step from the perfect cell's highest filled level to the valence-band top is 0.20 eV, by two HSE06 runs in our DFT code on r²SCAN's structures: the perfect supercell at its one k-point, and the crystal's own cell on a k-mesh. Having only one k-point shifts that level, usually downwards through the exact exchange, and counting the step from it cancels that error.", "As the Fermi level rises through the gap, the defect's charge goes from +1 to −1. (+1/−1) lies 0.84 eV above the valence-band top and 0.37 eV below the conduction-band bottom. It takes more than one electron at once (negative U), and there the charge 0 lies 0.17 eV higher.", "Counting from the valence-band top, the study from r²SCAN's energies, in the same gap, has (+1/−1) at 0.78 eV.", "At a charge of +1, it has 1 Si at 1.62 Å, where Te had 1 Si at 2.51 Å, 2 Cu at 2.58 Å and 1 Hg at 2.72 Å (of which 2 Cu are now 3.54 to 3.61 Å away and 1 Hg is now 3.20 Å away), and lies 0.9 Å off the site. At a charge of −1, it has 1 Si at 1.61 Å and 1 Hg at 2.60 Å, where Te had 1 Si at 2.51 Å, 2 Cu at 2.58 Å and 1 Hg at 2.72 Å (of which 2 Cu are now 3.25 to 3.51 Å away), and lies 1.1 Å off the site, and one Hg atom has moved 1.4 Å towards the defect's site.", "Not every starting structure settled in the search for a distortion that traps an electron at a charge of +1, so a lower state at a charge of 0 may have been missed."]}, "run_times": {"this_property": ["Our DFT code, r²SCAN single point (8 atoms, 60 k-points): 6 s on 4 vCPUs (AMD EPYC 9R45).", "Our DFT code, HSE06 single point with band energies (8 atoms, 80 k-points, bands at 2 k-points): 82 s on 16 vCPUs (Intel Xeon).", "Our DFT code, r²SCAN single point with band energies (8 atoms, 5×5×5 k-mesh, bands at 4 k-points): 12 s on 4 vCPUs (Intel Xeon).", "Our DFT code, r²SCAN DFPT Γ-point phonons, permittivity and Born charges with their ground state (8 atoms, 245 k-points, further k-points of its own for the field's response): 90 s on 16 vCPUs (AMD EPYC).", "pydefect, finite-size charge corrections, 13 runs: 2 to 3 s each on 4 vCPUs, summing to 32 s.", "Our DFT code, HSE06 single point of the perfect supercell for the step to the valence-band top (48 atoms, 1 k-point): 65 s on 16 vCPUs (Intel Xeon).", "Our DFT code, HSE06 single point with band edges for the step to the valence-band top (8 atoms, 125 k-points): 32 s on 16 vCPUs (Intel Xeon).", "Its runs, timed or not, include those on the perfect crystal, and the semilocal search for the defect's structures."]}}